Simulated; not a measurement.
{"formula": "AgBiS2", "space_group": "R-3m", "property": "point defect", "of": {"defect": "S on Bi's site"}, "method": {"name": "HSE06 supercell at one k-point, with the atoms held where r²SCAN left them after a search in PBEsol, and corrected for its size", "program": "VASP 6.6.1, with our DFT code for the band gap and the permittivities, our DFT code for the step to the valence-band top, and pydefect 0.10.1 for the correction", "known_error": "This sort of defect wasn't checked systematically, but donors' levels deeper than 0.1 eV were 0.3 eV from measured ones on average, and anion vacancies' 0.5 eV. Any check of this hybrid's levels against measurement, here or in the notes, used r²SCAN's step from the supercell's highest filled level to the valence-band top. None was repeated with the hybrid's own step, which is used here. That step is calculated in our DFT code, and is taken to be the same in VASP."}, "notes": ["Charges from +1 to −1 were calculated, in a supercell of 48 atoms whose images lie 10.5 Å apart. There, at one mean-value k-point, away from Γ, VASP relaxed ten defect structures with PBEsol, and then, with r²SCAN, the best at each charge that the defect held. A relaxation stops, often at its first step in the second functional, once it is predicted to gain under 4 meV more in the first or 8 meV in the second, and that gain is counted. One that runs out of steps may have up to 50 meV left. The size correction (after Kumagai and Oba) uses a static permittivity of 34 to 116 by axis.", "Only the nearest neighbours are listed, so longer bonds may be left out.", "The remaining notes are on the crystal's structure and ground state.", "A measured crystal that otherwise matches it is reported with a distortion to a lower symmetry, which the calculated one lacks.", "A real form can lie above another if it is made at high pressure or temperature. DFT can also misrank two forms, as r²SCAN puts rutile above anatase, and hcp Co above bcc.", "r²SCAN puts Cu's and Ag's filled d levels too high, so such a compound's gap is typically 0.6 to 1.1 eV too narrow, and can close.", "With spin–orbit coupling a gap in r²SCAN is usually too narrow, so it needn't be nearer the real one than the gap without."], "caution": "Some of these results are doubtful; see the notes after them.", "values": {"host_band_gap_eV": 1.11, "stable_charges": [0, -1], "further_charges_may_be_stable": true, "transition_levels": [{"charges": "0/-1", "above_valence_band_eV": null, "below_conduction_band_eV": null}]}, "structure": {"cell": {"a": 4.027, "c": 19.014}, "sites": [["Ag", "3a", 0, 0, 0], ["Bi", "3b", 0, 0, 0.5], ["S", "6c", 0, 0, 0.2524]], "relaxed_in": "r²SCAN", "starting_structure": "a measured one from the Crystallography Open Database"}, "ground_state": {"method": "r²SCAN", "program": "our DFT code", "energy_above_hull_meV_per_atom": 10, "magnetic_order": "none"}, "notes_on_the_results": {"notes": ["VASP then ran HSE06 on three of the defect's structures and on the perfect cell, with the atoms held. Those are the states that were stable in r²SCAN or might become so, and the hybrid hasn't tested any other charge. The valence-band top is the perfect cell's highest level, moved by HSE06's own step from its k-point to the true top, and the gap of 1.1 eV is HSE06's by our DFT code. These values leave out spin–orbit coupling, which narrows the ground state's gap by 0.42 eV. The step from the perfect cell's highest filled level to the valence-band top is 0.43 eV, by two HSE06 runs in our DFT code on r²SCAN's structures: the perfect supercell at its one k-point, and the crystal's own cell on a k-mesh. Having only one k-point shifts that level, usually downwards through the exact exchange, and counting the step from it cancels that error.", "A carrier is widely spread in the hybrid. In so small a cell its exchange with itself and the size correction then make its level too deep, so that isn't settled. In our tests such acceptors came out 0.15 to 0.35 eV deeper than measured.", "A charge of +1 isn't counted, since its last carriers are probably the band's own, which only so small a cell holds near the defect.", "As the Fermi level rises through the gap, the defect's charge seems to go from +1 to 0, then −1. (+1/0) isn't settled, and came out 0.13 eV above the valence-band top and 0.97 eV below the conduction-band bottom. (0/−1) isn't settled, and came out 0.24 eV above the valence-band top and 0.87 eV below the conduction-band bottom.", "Counting from the valence-band top, the study from r²SCAN's energies, in the same gap, has (0/−1) at 0.11 eV.", "At a charge of +1, it has 3 S at 2.04 to 2.98 Å, where Bi had 6 S at 2.84 Å (of which 3 S are now 3.23 to 3.41 Å away), and lies 0.4 Å off the site. At a charge of 0, with one unpaired electron, it has 2 S at 2.06 Å, where Bi had 6 S at 2.84 Å (of which 4 S are now 3.17 to 3.36 Å away), and lies 0.4 Å off the site. At a charge of −1, it has 2 S at 2.07 Å, where Bi had 6 S at 2.84 Å (of which 4 S are now 3.18 to 3.75 Å away), and lies 0.8 Å off the site.", "At a charge of +1 a carrier has a wide orbital, which in so small a cell gains up to 0.12 eV too much by exchange with itself, so it may be bound that much less.", "The remaining notes are on the crystal's structure and ground state.", "The crystal's relaxation began in space group P-3m1 with 12 atoms in the primitive cell, and ended within 0.03 Å of the higher symmetry of space group R-3m.", "The crystal lies 10 meV per atom above another structure of this formula, one from our own calculations in space group P3_121."]}, "run_times": {"this_property": ["Our DFT code, r²SCAN single point (4 atoms, 108 k-points): 5 s on 4 vCPUs (AMD EPYC).", "Our DFT code, HSE06 single point with band energies (4 atoms, 196 k-points, bands at 6 k-points): 70 s on 16 vCPUs (AMD EPYC).", "Our DFT code, HSE06 single point (4 atoms, 196 k-points): 15 s on 16 vCPUs (AMD EPYC).", "Our DFT code, r²SCAN single point with band energies (4 atoms, 196 k-points, bands at 4 k-points): 6 s on 4 vCPUs (AMD EPYC).", "Our DFT code, r²SCAN DFPT Γ-point phonons, permittivity and Born charges with their ground state (4 atoms, 196 k-points, 784-point k-mesh for the density and further k-points of its own for the field's response): 71 s on 4 vCPUs (AMD EPYC).", "Our DFT code, r²SCAN DFPT Γ-point phonons with their ground state (4 atoms, 864 k-points): 16 s on 16 vCPUs (AMD EPYC).", "pydefect, finite-size charge corrections, 11 runs: 2 to 3 s each on 4 vCPUs, summing to 24 s.", "Our DFT code, HSE06 single point of the perfect supercell for the step to the valence-band top (48 atoms, 1 k-point): 28 s on 16 vCPUs (Intel Xeon).", "Our DFT code, HSE06 single point with band edges for the step to the valence-band top (4 atoms, 196 k-points): 15 s on 16 vCPUs (Intel Xeon).", "Its runs, timed or not, include those on the perfect crystal, and the semilocal search for the defect's structures."]}}